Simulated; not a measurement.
{"formula": "Sr2Co(PO4)2", "space_group": "P2_1/c", "property": "surface energy and band edges", "of": {"face": "(1 0 0)", "termination": "half a plane of Sr2O2, with PO at 1.42 Å beneath it as cut"}, "method": {"name": "r²SCAN+U (U = 2.3 eV on Co) on a slab, with HSE06 for the band edges that are marked so", "program": "dft", "known_error": "Magnets with a gap are untested, and on ten faces of other crystals ionisation energies were on average 0.8 eV too low in r²SCAN and 0.4 eV off in HSE06, and up to 1.7 and 1.1 too low. No slab in those tests had a U."}, "notes": ["The slab was started in the crystal's magnetic order, and no other was tried at the face.", "The band edges are the crystal's own, and leave out the face's states in the gap.", "The moments are sizes, for each element's outermost atoms, however deep those lie. Each is within a sphere whose radius is about 0.4 of its atom's shortest bond, so a change in that bond at the face changes the value by that alone.", "The cut leaves half of one plane on each side, and a face that ends in a whole plane can have very different values.", "The cut breaks 17.6 Sr–O (2.53 to 2.89 Å) and 4.4 Co–O (2.11 Å) bonds per nm², for the two new faces together.", "The slab is bare and stoichiometric. A learned potential (PET-OMat) chose its cut and starting positions, from which r²SCAN+U relaxed it, with its middle held. A reconstruction may have been missed.", "The remaining notes are on the crystal's structure and ground state.", "In our tests on oxides, the gap in r²SCAN with a U missed measured ones by 0.5 eV on average, and was about as often too wide as too narrow.", "r²SCAN+U can choose the wrong magnetic order, or give one to a crystal that really has none."], "caution": "Some of these results are doubtful; see the notes after them.", "structure": {"cell": {"a": 11.716, "b": 10.018, "c": 9.068, "beta": 97.35}, "sites": [["Sr", "4e", 0.1515, 0.1497, 0.6677], ["Sr", "4e", 0.1896, 0.728, 0.3376], ["Sr", "4e", 0.4946, 0.6139, 0.6965], ["Co", "2a", 0, 0, 0], ["Co", "4e", 0.3239, 0.1092, 0.3734], ["P", "4e", 0.0417, 0.0699, 0.2928], ["P", "4e", 0.2868, 0.0729, 0.9903], ["P", "4e", 0.3737, 0.6032, 0.0645], ["O", "4e", 0.0207, 0.1549, 0.1452], ["O", "4e", 0.0576, 0.575, 0.7393], ["O", "4e", 0.0657, 0.5843, 0.1296], ["O", "4e", 0.1485, 0.124, 0.3898], ["O", "4e", 0.165, 0.0199, 0.9318], ["O", "4e", 0.2951, 0.7106, 0.1154], ["O", "4e", 0.2918, 0.1281, 0.1478], ["O", "4e", 0.3161, 0.1864, 0.8848], ["O", "4e", 0.3412, 0.0414, 0.6041], ["O", "4e", 0.3605, 0.6043, 0.8913], ["O", "4e", 0.3735, 0.5389, 0.4723], ["O", "4e", 0.5022, 0.132, 0.3637]], "relaxed_in": "r²SCAN+U (U = 2.3 eV on Co)", "starting_structure": "a measured one from the Crystallography Open Database", "slab": {"atoms": 156, "thickness_A": 23.2, "surface_cell": {"a": 9.07, "b": 10.02, "gamma": 90.0}}}, "values": {"surface_energy_J_per_m2": 0.83, "ionisation_energy_eV": 5.23, "electron_affinity_eV": 1.44, "ionisation_energy_hse06_eV": 5.77, "electron_affinity_hse06_eV": 0.83, "gap_at_face_eV": 3.43, "filled_surface_states_above_valence_top_eV": 0.37, "tensile_surface_stress_averaged_over_directions_N_per_m": 0.6, "outer_atoms_move_out_from_slab_middle_A": {"Sr": -0.24, "O": 0.12}, "moment_within_spheres_of_topmost_atoms_μB": {"Co": 2.54}, "their_moment_within_spheres_in_the_crystal_μB": {"Co": 2.62}}, "ground_state": {"method": "r²SCAN+U", "program": "dft", "energy_above_hull_meV_per_atom": 0, "magnetic_order": "ferrimagnetic", "kind_of_order_is_decided_in_this_method": false}, "notes_on_the_results": {"notes": ["Relaxing moves O atoms by up to 1.1 Å, so the values are of a face that has rearranged, and may no longer end as it was cut.", "In HSE06 the crystal and the slab may have their open shells in different states, so its band edges are less sure.", "The surface stress isn't converged with thickness: a thinner slab gives 0.8 N/m.", "In the slab's middle, the orbitals that have a U started from the crystal's own filling. Near its faces they went on from a thinner slab's, which had started from that too. The free atoms were slightly shaken. Some or all of the outer Co ions ended in another filling than the crystal's. The outer ions' other fillings weren't searched, and one may lie lower.", "Another cut of this face gives 0.75 J/m², as the mean of its two sides.", "The remaining notes are on the crystal's structure and ground state.", "The magnetic order is undecided, since the lowest states are too close to rank with confidence."]}, "run_times": {"this_property": ["The learned potential PET-OMat, first guess at the structure, which DFT may not use (78 atoms): 17 s on 4 vCPUs (AMD EPYC).", "The learned potential PET-OMat, screening and relaxations of candidate slabs, 5 runs: from 9 s (at most 96 atoms) to 25 min (at most 200 atoms, 9 faces) on 16 vCPUs (AMD EPYC), summing to 42 min.", "r²SCAN+U relaxation in a fixed cell, 10 runs (spin-polarised): from 2.1 min (78 atoms, 4 k-points, cell with vacuum, 7 steps) to 18 min (156 atoms, 4 k-points, cell with vacuum, 17 steps) on 16 vCPUs, summing to 71 min.", "r²SCAN+U relaxation in a fixed cell (234 atoms, 4 k-points, spin-polarised, cell with vacuum, 14 steps): 25 min on 32 vCPUs (Intel Xeon).", "r²SCAN+U single point, 17 runs (spin-polarised): from 48 s (78 atoms, 4 k-points, cell with vacuum) to 14 min (234 atoms, 4 k-points, cell with vacuum) on 16 vCPUs, summing to 75 min.", "r²SCAN+U single point (234 atoms, 24 k-points, spin-polarised, cell with vacuum): 44 min on 32 vCPUs (AMD EPYC).", "r²SCAN+U single point with band energies, 6 runs (spin-polarised): from 29 s (78 atoms, 6 k-points, bands at 1 k-point) to 28 min (234 atoms, 6 k-points, bands at 14 k-points, cell with vacuum) on 16 vCPUs, summing to 69 min.", "HSE06 single point with band energies (78 atoms, 4 k-points, bands at 4 k-points, spin-polarised): 3.0 min on 32 vCPUs (AMD EPYC).", "HSE06 single point, 3 runs (4 k-points, spin-polarised, cell with vacuum): from 2.2 h (78 atoms) to 11 h (156 atoms) on 32 vCPUs, summing to 16 h.", "Together these used 609 vCPU-hours.", "These runs were for 5 cuts of its faces together."]}}